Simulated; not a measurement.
{"formula": "Tl2MnSb2Se6", "space_group": "C2/m", "property": "electric field gradients and quadrupole couplings", "method": {"name": "r²SCAN+rVV10", "program": "dft", "known_error": "In our tests on 74 crystals, none a known magnet or with a U, 83 quadrupole couplings lay typically 10% from the measured ones, but small ones can be far off, and in four salts with nearly degenerate d orbitals Fe's Mössbauer splittings were mostly 1.6 to 3 times too large."}, "notes": ["The gradients are for atoms at rest. Vzz is the tensor's principal value of largest size. A coupling is the size of eQVzz/h, for the isotope's tabulated quadrupole moment Q (Stone, IAEA, INDC(NDS)-0833, 2021). A site's number counts its element's sites in the structure's order.", "Spin–orbit coupling is left out, which can move the gradients at and beside Tl and Sb. In our tests it moved some heavy elements' by next to nothing, and Bi's in Bi₂Se₃ by over half.", "We haven't compared a gradient at Tl with measurement, so the known error doesn't cover it.", "The gradients are those of the magnetic state, whose order, uneven filling of the orbitals or slight distortion can give a site a gradient or an asymmetry that the structure's symmetry forbids. Where it makes a site's atoms differ, the largest is given. An NQR line leaves out the hyperfine field of that order, which would split it.", "The remaining notes are on the crystal's structure and ground state.", "Without a U, r²SCAN+rVV10 can turn an insulating sulfide or selenide with moments into a metal, as r²SCAN did GaV₄S₈ in our tests, though most such metals had no gap in HSE06 either.", "r²SCAN+rVV10 can give a metal moments that are too large, or that the real one lacks, and can choose the wrong order."], "caution": "Some of these results are doubtful; see the notes after them.", "structure": {"cell": {"a": 6.826, "b": 11.846, "c": 7.836, "beta": 108.39}, "sites": [["Tl", "4g", 0, 0.1762, 0], ["Mn", "2c", 0, 0, 0.5], ["Sb", "4h", 0, 0.3311, 0.5], ["Se", "4i", 0.2381, 0, 0.2959], ["Se", "8j", 0.2321, 0.1519, 0.7079]], "relaxed_in": "r²SCAN+rVV10", "starting_structure": "a calculated one from the Alexandria database"}, "values": {"sites": {"Tl": {"Vzz_1e21_V_per_m2": -9.43, "asymmetry": 0.34}, "Mn": {"Vzz_1e21_V_per_m2": 0.38, "asymmetry": 0.86, "isotope": "55Mn", "quadrupole_coupling_size_MHz": 3.05, "highest_NQR_line_MHz": 0.826}, "Sb": {"Vzz_1e21_V_per_m2": -0.65, "asymmetry": 0.49, "Vzz_axis": "along a", "isotope": "121Sb", "quadrupole_coupling_size_MHz": 8.51, "highest_NQR_line_MHz": 2.45}, "Se1": {"Vzz_1e21_V_per_m2": -10.2, "asymmetry": 0.15}, "Se2": {"Vzz_1e21_V_per_m2": -7.08, "asymmetry": 0.76}}}, "ground_state": {"method": "r²SCAN+rVV10", "program": "dft", "energy_above_hull_meV_per_atom": 51, "magnetic_order": "ferromagnetic"}, "notes_on_the_results": {"notes": ["By Löwdin's projections, Sb's p orbital along the axis of Vzz holds 0.83 electrons, and the two across it 0.82 each on average. These counts move charge from anions to cations, so they compare only between sites with like neighbours, and to about 0.03 electron. In our tests an imbalance of under 0.2 electron followed the gradient poorly.", "At Tl, Mn, Se1 and Se2, a coarser mesh of k-points may change the gradient by up to a quarter, or by 0.04 × 10²¹ V/m² where it is small.", "Where the asymmetry is near 1, Vzz's sign and axis say little."]}, "run_times": {"this_property": ["r²SCAN+rVV10 single point with electric field gradients, 2 runs (11 atoms, spin-polarised): 2.4 min (360 k-points) and 3.7 min (640 k-points) on 16 vCPUs (Intel Xeon).", "r²SCAN+rVV10 single point (11 atoms, 360 k-points, spin-polarised): 2.4 min on 16 vCPUs (Intel Xeon).", "Together these used 2.3 vCPU-hours."]}}